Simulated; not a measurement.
{"formula": "BaAl2O4", "space_group": "P6_3", "property": "dielectric response", "method": {"name": "r²SCAN perturbation theory, at 0 K", "program": "dft", "known_error": "In our tests against measurements, in r²SCAN, electronic permittivities of main-group and closed-shell compounds were typically 4% too high (65 crystals), and static ones under 20 were 4% off (85, mostly measured at room temperature)."}, "notes": ["The indices and the reflectance, at normal incidence, hold well below the gap and above the vibrations, and the polarisability is by Clausius and Mossotti's relation. A single permittivity is a mean over directions, and the single index and the reflectance follow from the mean electronic permittivity. The principal indices are listed lowest first, and the birefringence is their spread.", "Tensors have x along a and y in the plane of a and b, and a Born tensor is that of the atom at its site's listed position, with a row for each direction of the field. An element's sites are numbered in the structure's order.", "The listed frequencies are harmonic, at Γ and transverse, with each degenerate set given once. Stability away from Γ wasn't calculated.", "The static permittivity is for a cell that keeps its shape, so it leaves out any part from a piezoelectric strain.", "The remaining notes are on the crystal's structure and ground state.", "The gap in r²SCAN is typically 20 to 30% too narrow, by our tests."], "structure": {"cell": {"a": 10.458, "c": 8.789}, "sites": [["Ba", "2a", 0, 0, 0], ["Ba", "6c", 0.0077, 0.5009, 0.0121], ["Al", "2b", "1/3", "2/3", 0.2018], ["Al", "2b", "1/3", "2/3", 0.8009], ["Al", "6c", 0.1539, 0.3281, 0.7048], ["Al", "6c", 0.1552, 0.3311, 0.3181], ["O", "2b", "1/3", "2/3", 1.0013], ["O", "6c", -0.0031, 0.8197, 0.7342], ["O", "6c", -0.0004, 0.3136, 0.8006], ["O", "6c", 0.1112, 0.3212, 0.5114], ["O", "6c", 0.1818, 0.6846, 0.7439], ["O", "6c", 0.1792, 0.5009, 0.2565]], "relaxed_in": "r²SCAN", "starting_structure": "a measured one from the Crystallography Open Database"}, "values": {"static_permittivity": 10.8, "electronic_permittivity": 2.86, "ionic_permittivity": 7.9, "refractive_index": 1.69, "principal_refractive_indices": [1.691, 1.691, 1.692], "birefringence": 0.001, "reflectance_below_the_gap": 0.066, "electronic_polarisability_Å3_per_formula_unit": 9.51, "static_permittivity_tensor": [[10.8, 0, 0], [0, 10.8, 0], [0, 0, 10.6]], "electronic_permittivity_tensor": [[2.86, 0, 0], [0, 2.86, 0], [0, 0, 2.86]], "born_charges_e": [{"site": "Ba1", "mean": 2.65, "tensor": [[2.54, -0.04, 0], [0.04, 2.54, 0], [0, 0, 2.89]]}, {"site": "Ba2", "mean": 2.64, "tensor": [[2.59, -0.11, 0], [-0.13, 2.48, 0.02], [-0.01, 0.01, 2.84]]}, {"site": "Al1", "mean": 2.47, "tensor": [[2.53, 0, 0], [0, 2.53, 0], [0, 0, 2.36]]}, {"site": "Al2", "mean": 2.51, "tensor": [[2.56, 0.02, 0], [-0.02, 2.56, 0], [0, 0, 2.4]]}, {"site": "Al3", "mean": 2.51, "tensor": [[2.58, 0.03, 0], [0.03, 2.55, 0.01], [0.01, 0.02, 2.39]]}, {"site": "Al4", "mean": 2.5, "tensor": [[2.56, 0, -0.02], [0, 2.56, 0], [0, -0.05, 2.38]]}, {"site": "O1", "mean": -1.96, "tensor": [[-1.66, -0.02, 0], [0.02, -1.66, 0], [0, 0, -2.55]]}, {"site": "O2", "mean": -1.9, "tensor": [[-2.08, -0.15, 0.21], [-0.19, -1.87, 0.27], [0.25, 0.27, -1.74]]}, {"site": "O3", "mean": -1.91, "tensor": [[-2.01, -0.19, 0.37], [-0.19, -1.99, -0.04], [0.4, -0.02, -1.73]]}, {"site": "O4", "mean": -1.95, "tensor": [[-1.68, 0.25, 0], [0.24, -1.7, -0.01], [0, 0, -2.46]]}, {"site": "O5", "mean": -1.9, "tensor": [[-2.08, 0.2, -0.29], [0.22, -1.94, 0.1], [-0.33, 0.11, -1.66]]}, {"site": "O6", "mean": -1.89, "tensor": [[-1.75, -0.05, -0.04], [-0.02, -2.2, 0.35], [-0.05, 0.41, -1.72]]}], "infrared_active_frequencies_cm-1": [57, 62, 75, 81, 81, 86, 100, 113, 118, 119, 134, 147, 160, 191, 208, 213, 232, 249, 255, 277, 277, 291, 329, 358, 362, 367, 376, 398, 404, 406, 414, 420, 427, 457, 502, 512, 574, 604, 611, 633, 634, 666, 703, 801, 814, 822, 827, 837, 851, 879, 888, 897, 909, 919], "permittivity_that_each_adds": [1.82, 0.03, 0.06, 0.0, 0.37, 0.16, 0.21, 1.64, 0.85, 0.24, 0.17, 0.0, 0.61, 0.0, 0.01, 0.0, 0.01, 0.0, 0.01, 0.0, 0.0, 0.01, 0.01, 0.0, 0.03, 0.01, 0.02, 0.01, 0.2, 0.34, 0.1, 0.01, 0.16, 0.01, 0.0, 0.0, 0.0, 0.0, 0.05, 0.01, 0.2, 0.03, 0.01, 0.1, 0.15, 0.01, 0.01, 0.01, 0.15, 0.06, 0.01, 0.01, 0.0, 0.0], "other_optical_frequencies_cm-1": [44, 66, 70, 72, 85, 90, 92, 99, 101, 120, 129, 145, 148, 174, 198, 205, 227, 243, 243, 262, 267, 268, 288, 291, 302, 330, 338, 367, 367, 375, 388, 392, 412, 429, 439, 461, 519, 533, 567, 592, 613, 635, 647, 680, 698, 814, 822, 826, 831, 856, 863, 878, 889, 908, 925, 930], "highest_polar_longitudinal_frequency_cm-1": 944}, "ground_state": {"method": "r²SCAN", "program": "dft", "energy_above_hull_meV_per_atom": 0, "magnetic_order": "none"}, "notes_on_the_results": {"notes": ["Of the 7.90 that the ions add to the mean permittivity, 1.82 comes from the vibration at 57 cm⁻¹ (kinetic energy 49% O and 44% Ba), 1.64 from that at 113 cm⁻¹ (43% Ba, 38% O and 18% Al) and 0.85 from that at 118 cm⁻¹ (49% Ba, 41% O and 11% Al). The polar vibrations' mean frequency, weighted by what each adds and taken over inverse squares, is 92 cm⁻¹.", "The lowest optical vibration's kinetic energy is 67% O and 24% Ba, and the highest one's 80% O and 20% Al."]}, "run_times": {"this_property": ["r²SCAN DFPT Γ-point phonons, permittivity and Born charges with their ground state (56 atoms, 3×3×3 k-mesh, further k-points of its own for the field's response): 6.1 min on 16 vCPUs (AMD EPYC)."]}}